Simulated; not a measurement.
{"formula": "Rb6PbF12", "space_group": "R-3", "property": "band gap", "method": {"name": "HSE06, without phonons or spin–orbit coupling", "program": "dft", "known_error": "In our tests HSE06 and r²SCAN disagreed on which magnets are half-metals, as on Co₂MnSi and Co₂FeSi, and we have no test of one spin's gap against measurement."}, "notes": ["HSE06 exaggerates a metal's splitting of the spins, and can make a half-metal of one that really has no such gap, or no moments.", "The calculation keeps the crystal's symmetry, so it could miss a gap that needs orbitals or charges to order, or atoms to pair.", "The remaining notes are on the crystal's structure and ground state.", "r²SCAN can give a metal moments that are too large, or that the real one lacks, and can choose the wrong order."], "caution": "The crystal's structure or ground state is in some doubt; see the notes after the results.", "structure": {"cell": {"a": 11.662, "c": 10.882}, "sites": [["Rb", "18f", 0.0749, 0.2645, 0.6488], ["Pb", "3a", 0, 0, 0], ["F", "18f", 0.0441, 0.1666, 0.8956], ["F", "18f", 0.0737, 0.2551, 0.3917]], "relaxed_in": "r²SCAN", "starting_structure": "a calculated one from the Alexandria database"}, "values": {"band_gap_eV": 0.0, "gap_of_one_spin_eV": 5.49, "sizes_of_the_largest_moments_within_atomic_spheres_μB": {"F": 0.34}}, "ground_state": {"method": "r²SCAN", "program": "dft", "energy_above_hull_meV_per_atom": 66, "band_gap_eV": 0.0, "band_gap_with_spin_orbit_eV": 0.0, "magnetic_order": "ferromagnetic", "kind_of_order_is_decided_in_this_method": false}, "notes_on_the_results": {"notes": ["It is a half-metal in HSE06: the majority spin has a gap of 5.49 eV, with the Fermi level about 2.8 eV above the gap's lower edge.", "In r²SCAN it is a half-metal too.", "The remaining notes are on the crystal's structure and ground state.", "The magnetic order is undecided, since the lowest states are too close to rank with confidence.", "The ground state's Fermi level lies less than 0.1 eV above a gap of about 1.1 eV, with 1 electron between them for every 19 atoms, and less than 0.1 eV below a gap of about 2.5 eV, with 2 holes between them for every 19 atoms. The crystal's carriers and moments are those of holes in its anions' p bands. A functional without exact exchange spreads such holes too far, and so can a hybrid on the same symmetric structure. A real crystal would probably trap them, on single anions or in bonds between two, and not be a magnetic metal."]}, "run_times": {"this_property": ["HSE06 single point with band energies (19 atoms, 54 k-points, bands at 5 k-points, spin-polarised): 3.5 min on 16 vCPUs (Intel Xeon)."]}}